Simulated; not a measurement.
{"formula": "ZrCrGe", "space_group": "Pnma", "property": "Bader charges", "method": {"name": "r²SCAN, with Bader's analysis of the density", "program": "our DFT code", "known_error": "In our tests on over 100 crystals, our DFT code's and VASP's mean charges of an element differed by 0.01 e in the median, and by about 0.3 e at most, in perchlorates, where our DFT code's match a calculation with all the electrons."}, "notes": ["A Bader charge is not an oxidation state: in a salt it's usually smaller, and in an alloy it also counts how the atoms share the space.", "Our own script averages the atoms' charges, and gives any maximum of the density on a bond between two like atoms of a non-metal or metalloid to those atoms.", "Electrons between the atoms, as in an electride, count as an atom's unless the density has a maximum there.", "The remaining notes are on the crystal's structure and ground state.", "r²SCAN puts the magnetic metals Cr, Fe and Co too low in energy beside many of their compounds, so one that has been made can seem unstable, most of all where that element is among its competing phases.", "r²SCAN can give a metal moments that are too large, or that the real one lacks, and can choose the wrong order.", "r²SCAN's large moments on Cr made several metals' volumes over 5% too large in our tests."], "structure": {"cell": {"a": 6.789, "b": 3.791, "c": 8.035}, "sites": [["Zr", "4c", 0.0346, 0.25, 0.1706], ["Cr", "4c", 0.1296, 0.25, 0.5575], ["Ge", "4c", 0.2591, 0.25, 0.8627]], "relaxed_in": "r²SCAN", "starting_structure": "a calculated one from the Alexandria database"}, "values": {"mean_charges_e": {"Zr": 1.38, "Cr": 0.3, "Ge": -1.68}, "mean_basin_volumes_Å3": {"Zr": 15.4, "Cr": 14.2, "Ge": 22.1}}, "ground_state": {"method": "r²SCAN", "program": "our DFT code", "energy_above_hull_meV_per_atom": 22, "magnetic_order": "antiferromagnetic"}, "notes_on_the_results": {"notes": ["The remaining notes are on the crystal's structure and ground state.", "The crystal lies 22 meV per atom above another structure of this formula, one built by analogy with a form of ZrVGe, in space group I4/mmm."]}, "run_times": {"this_property": ["Our DFT code, r²SCAN single point with Bader charges (12 atoms, 420 k-points, spin-polarised): 61 s on 16 vCPUs (AMD EPYC)."]}}